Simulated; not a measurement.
{"formula": "MgIn4SnS8", "space_group": "R3m", "property": "Mössbauer parameters", "of": {"nucleus": "119Sn"}, "method": {"name": "r²SCAN", "program": "dft", "known_error": "In our tests its isomer shifts missed 27 measured ones by 0.12 mm/s on average, and its splittings were typically a quarter off, and too large for tin(II)."}, "notes": ["The parameters are for atoms at rest. Velocities are for the γ ray of 23.87 keV. The splitting has the sign of eQVzz, for the excited level's tabulated quadrupole moment Q of −132 mb (Stone, IAEA, INDC(NDS)-0833, 2021).", "The isomer shift is against CaSnO₃ or SnO₂, from the density at the nucleus by a straight line that is fitted to the measured shifts of 27 sites. How well it ranks similar crystals hasn't been tested.", "Spin–orbit coupling is left out, which can move the gradients at and beside In and Sn. In our tests it moved some heavy elements' by next to nothing, and Bi's in Bi₂Se₃ by over half."], "structure": {"cell": {"a": 7.795, "c": 18.938}, "sites": [["Mg", "3a", 0, 0, 0], ["In", "3a", 0, 0, 0.2395], ["In", "9b", 0.1702, 0.8298, 0.4535], ["Sn", "3a", 0, 0, 0.6249], ["S", "3a", 0, 0, 0.3769], ["S", "3a", 0, 0, 0.8658], ["S", "9b", 0.1626, 0.8374, 0.7131], ["S", "9b", 0.1742, 0.8258, 0.1968]], "relaxed_in": "r²SCAN", "starting_structure": "a calculated one from the Alexandria database"}, "values": {"sites": {"Sn": {"isomer_shift_mm_per_s": 3.92, "quadrupole_splitting_mm_per_s": 0.16, "Vzz_1e21_V_per_m2": -1.87, "asymmetry": 0, "Vzz_axis": "along c"}}}, "ground_state": {"method": "r²SCAN", "program": "dft", "energy_above_hull_meV_per_atom": 74, "magnetic_order": "none"}, "notes_on_the_results": {"notes": ["By Löwdin's projections, Sn's valence shell holds 1.85 s and 1.64 p electrons, of which the p orbital along the axis of Vzz holds 0.55 electrons, and the two across it 0.54 each on average. These counts move charge from anions to cations, so they compare only between sites with like neighbours, and to about 0.03 electron. In our tests an imbalance of under 0.2 electron followed the gradient poorly. In a few test crystals an s electron was worth about +3.6 mm/s of shift, and a p electron −0.4.", "The remaining notes are on the crystal's structure and ground state.", "The ground state's Fermi level lies about 1.6 eV above a gap of about 0.4 eV, with 2 electrons between them for every 14 atoms."]}, "run_times": {"this_property": ["r²SCAN single point with electric field gradients, 2 runs (14 atoms): 15 s (7×7×7 k-mesh) and 20 s (8×8×8 k-mesh) on 16 vCPUs (AMD EPYC).", "r²SCAN single point (14 atoms, 7×7×7 k-mesh): 16 s on 16 vCPUs (AMD EPYC).", "Together these used 14 vCPU-minutes."]}}